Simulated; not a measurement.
{"formula": "CuFeO2", "space_group": "R-3m", "property": "band gap and magnetic moments under pressure", "method": {"name": "r²SCAN+U (U = 2.5 eV on Fe), from cells of slightly less and more volume with the shape and atoms relaxed, at 0 K", "program": "dft", "known_error": "In our tests of r²SCAN on nine mostly stiff crystals without moments, the gap's dE/d ln V was on average 1.0 eV from the measured one and its dE/dP 7 meV per GPa, though a soft crystal's error per GPa can be many times that, and those tests say nothing of a magnet's slopes."}, "notes": ["The remaining notes are on the crystal's structure and ground state.", "r²SCAN binds monovalent Cu in oxides too weakly against divalent Cu and the metal, by about 0.1 eV for each Cu atom in our test against measurement. So it makes Cu₂O unstable against CuO and Cu, though the real one is stable.", "In our tests on oxides, the gap in r²SCAN with a U missed measured ones by 0.5 eV on average, and was about as often too wide as too narrow.", "r²SCAN+U can choose the wrong magnetic order, or give one to a crystal that really has none."], "caution": "Some of these results are doubtful; see the notes after them.", "structure": {"cell": {"a": 3.04, "c": 17.134}, "sites": [["Cu", "3a", 0, 0, 0], ["Fe", "3b", 0, 0, 0.5], ["O", "6c", 0, 0, 0.1066]], "relaxed_in": "r²SCAN+U (U = 2.5 eV on Fe)", "starting_structure": "a guess, made by putting other elements into another crystal's structure, and relaxing or resizing it with learned potentials"}, "values": {"gap_slope_with_pressure_meV_per_GPa": -8.0, "gap_slope_with_log_volume_eV": 1.19, "least_direct_gap_slope_with_log_volume_eV": 0.7, "log_moment_slope_with_log_volume": 0.06, "hydrostatic_bulk_modulus_GPa": 149}, "measured": ["The measured bulk modulus is 148 GPa, by x-ray diffraction under pressure (quoted by Garg et al., arXiv:1409.3333, 2014).", "A bulk modulus that is fitted to volumes under pressure depends on how fast the fit lets it rise with pressure, and can be off by several per cent. At room temperature it also tends to lie below its value at 0 K.", "Measured: bulk modulus 156 GPa (3-layer polytype, powder, high-pressure XRD to 10 GPa)."], "ground_state": {"method": "r²SCAN+U", "program": "dft", "energy_above_hull_meV_per_atom": 12, "band_gap_eV": 0.93, "magnetic_order": "antiferromagnetic"}, "notes_on_the_results": {"notes": ["With 2% less and more volume (steps of 0.02 in ln V), and the shape and atoms relaxed, in the same magnetic order, the pressure changes by +3.10 and −2.87 GPa, which is a bulk modulus of 149 GPa. Each 1% of volume changes a by 0.46% and c by 0.08%.", "The r²SCAN+U gap changes by −26 meV when squeezed and by +22 meV when stretched, so dE/d ln V is 1.19 eV and dE/dP is −8.0 meV per GPa.", "The least direct gap changes by −16 meV when squeezed and by +12 meV when stretched, so its dE/d ln V is 0.70 eV and its dE/dP is −4.7 meV per GPa.", "The integral of the spin density's size, which is 1.18 μB per atom, changes by −0.13% when squeezed and by +0.12% when stretched, so d ln m/d ln V is 0.06.", "A slope of under 1 eV in the volume is within the method's error, so even its sign is unsure.", "The remaining notes are on the crystal's structure and ground state.", "The crystal's relaxation began in space group C2/m with 4 atoms in the primitive cell, and ended within 0.03 Å of the higher symmetry of space group R-3m.", "In its magnetic order, a distortion strains the crystal by up to 0.2%, which is averaged out in the structure that is given."]}, "run_times": {"this_property": ["r²SCAN+U relaxation in a fixed cell, 7 runs (16 atoms, 240 k-points, spin-polarised): from 18 s to 72 s (both of those: 4 steps) on 16 vCPUs, summing to 5.4 min.", "r²SCAN+U single point with band energies, 3 runs (16 atoms, 240 k-points, spin-polarised): from 22 s to 53 s (both of those: bands at 65 k-points) on 16 vCPUs, summing to 1.9 min.", "Together these used 1.9 vCPU-hours."]}}